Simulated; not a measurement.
{"formula": "Zn4SeS3", "space_group": "R3m", "property": "point defect", "of": {"defect": "Gd on Zn's site", "site": ["Zn", "3a", 0, 0, 0.748]}, "method": {"name": "r²SCAN supercell at one k-point, searched from several starting structures in PBEsol, corrected for its size, and set against HSE06's band edges, with the 4f electrons of Gd held in the core, as many as Gd³⁺ has, but put in the valence for a final correction to the energy", "program": "VASP 6.6.1, with our DFT code for the band edges and the permittivity, and pydefect 0.10.1 for the correction", "known_error": "This sort of defect wasn't checked systematically, but donors' levels deeper than 0.1 eV were 0.4 eV from measured ones on average, and anion vacancies' 0.6 eV; any level at which the 4f shell of Gd gains or loses an electron is missing, and so is any charge that needs one; formation energies were 0.5 eV off for Schottky and Frenkel pairs, nearly all in halides, and a like calculation of neutral oxygen vacancies was 0.8 eV off. The correction for Gd's 4f electrons hasn't been checked against measurement."}, "notes": ["The remaining notes are on the crystal's structure and ground state.", "The gap in r²SCAN is typically 20 to 30% too narrow, by our tests."], "caution": "Some of these results are doubtful; see the notes after them.", "structure": {"cell": {"a": 3.859, "c": 37.837}, "sites": [["Zn", "3a", 0, 0, 0], ["Zn", "3a", 0, 0, 0.2445], ["Zn", "3a", 0, 0, 0.4963], ["Zn", "3a", 0, 0, 0.748], ["Se", "3a", 0, 0, 0.3092], ["S", "3a", 0, 0, 0.0615], ["S", "3a", 0, 0, 0.558], ["S", "3a", 0, 0, 0.8097]], "relaxed_in": "r²SCAN", "starting_structure": "a calculated one from the Alexandria database"}, "values": {"host_band_gap_eV": 2.72, "stable_charges": [1, 0], "transition_levels": [{"charges": "+1/0", "above_valence_band_eV": 2.69, "below_conduction_band_eV": 0.03, "kind": "shallow donor"}], "formation_energy_with_fermi_level_at_valence_band_top_eV": {"+1": -0.01, "0": 2.68, "-1": null}, "formation_energy_with_fermi_level_in_mid_gap_eV": 1.35, "growth_for_these_energies": {"favours_the_defect": "most", "chemical_potentials_from_elements_at_0_K_eV": {"Gd": -2.94, "Zn": 0.0}, "in_equilibrium_with": ["the phases into which the crystal would decompose, in its place", "elemental Zn", "solid ZnSe from the Materials Project", "solid Gd₂S₃ from the Materials Project"]}}, "ground_state": {"method": "r²SCAN", "program": "our DFT code", "energy_above_hull_meV_per_atom": 10, "magnetic_order": "none"}, "notes_on_the_results": {"notes": ["Charges from +1 to −1 were calculated, in a supercell of 56 atoms whose images lie 10.2 Å apart. There, at one mean-value k-point, away from Γ, VASP relaxed eleven defect structures with PBEsol, and then, with r²SCAN, the best at each charge that the defect held. A relaxation stops, often at its first step in the second functional, once it is predicted to gain under 4 meV more in the first or 8 meV in the second, and that gain is counted. One that runs out of steps may have up to 50 meV left. The size correction (after Kumagai and Oba) uses a static permittivity of 8.8. Of three sites it is on the one that is lowest at a charge of +1, by 0.02 and 0.43 eV in PBEsol. Its other charges were started only there, and on another site its levels may differ. Of the four sites that Zn has, only three were calculated.", "Aligned by the mean electrostatic potential, HSE06's valence-band top lies 0.37 eV below r²SCAN's, and its conduction-band bottom 0.21 eV above r²SCAN's, whose gap is 2.14 eV with the supercell's settings. Unless it is said below, a deep level stays put while those edges move, so its depth changes by that edge's shift.", "The level (+1/0) is shallow: no deeper state of its electron was found by a search that began in PBEsol, and a hydrogen-like model with a calculated band mass of 0.19 free-electron masses binds it by roughly 0.033 eV. No negative state was found to be stable in the gap (though the crossing (+1/−1) lies only 0.09 eV inside the conduction band).", "At a charge of +1, it has 4 S at 2.60 Å, where Zn had 4 S at 2.35 Å.", "At a charge of −1 it or the atoms near it can rearrange, but the best such structure that was found misses being stable by 0.21 eV where it comes nearest: it has 4 S at 2.62 to 2.69 Å and 1 Zn at 3.03 Å, where Zn had 4 S at 2.35 Å, and one Zn atom has moved 0.9 Å towards the defect's site.", "These energies put the crystal 10 meV per atom above its competing phases of other formulas, which is within the functional's error, so it is taken as level with them, which narrows the chemical potentials' range or fixes them.", "The 4f electrons of Gd are held in the core, so any band edge, level or trapping that they would bring is left out. But the competing phases have those electrons in the valence. So VASP repeated the finished supercell that way at a charge of +1, with the atoms held and seven more unpaired electrons, and likewise the ferromagnetic metal. That moved the formation energy by +0.21 eV at +1, which the energies here include. The change at +1 is taken to hold at a charge of 0 too, where Gd's own state is much the same. The change wasn't calculated at a charge of −1, where Gd's share of the defect's electrons, or of their spin, may differ. An energy or a crossing that is quoted there borrows another charge's change. That matters most where Gd has an unpaired electron, which may gain a few tenths of an eV by aligning with the 4f spin. Each charge's spin and structure were chosen with the 4f electrons still in the core.", "With the Fermi level at the valence-band top, the formation energy is roughly 5.61 eV at a charge of −1. By these runs that charge is never stable, and in a larger cell the defect may not keep it.", "With the Fermi level less than 0.01 eV above the valence-band top its energy is below zero, so it would form until it had pushed the Fermi level back.", "Only the nearest neighbours are listed, so longer bonds may be left out. HSE06 often makes so wide a gap too narrow, by a few tenths of an eV or, in the widest, by over 2 eV, so levels may lie further from one edge or both than is given, and one just inside the true gap may be missed. The edges' error also passes into the formation energies of charged states, and of those with a shallow or localised carrier."]}, "run_times": {"this_property": ["Our DFT code, r²SCAN single point (8 atoms, 100 k-points): 6 s on 4 vCPUs (AMD EPYC).", "Our DFT code, HSE06 single point (8 atoms, 100 k-points): 10 min on 16 vCPUs (AMD EPYC).", "Our DFT code, r²SCAN single point with band energies (8 atoms, 128 k-points, bands at 4 k-points): 7 s on 4 vCPUs (Intel Xeon 6975P-C).", "Our DFT code, r²SCAN DFPT Γ-point phonons, permittivity and Born charges with their ground state (8 atoms, 98 k-points, 392-point k-mesh for the density and further k-points of its own for the field's response): 34 s on 16 vCPUs (AMD EPYC).", "pydefect, finite-size charge corrections, 19 runs: 2 to 5 s each on 4 vCPUs, summing to 63 s.", "Its runs, timed or not, include those on the perfect crystal, and any on an element, but not those behind its hull of competing phases."]}}